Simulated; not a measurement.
{"formula": "CrVO4", "space_group": "Pmn2_1", "property": "band gap", "method": {"name": "HSE06, without phonons or spin–orbit coupling", "program": "dft", "known_error": "In our tests on 44 magnetic insulators of 3d metals, HSE06 missed the measured gap, mostly an edge of absorption, by 0.7 eV on average, and was usually too wide."}, "notes": ["The least direct gap is taken within one spin.", "HSE06's band edges were sought on its k-mesh, at points where the ground state's bands lie at or near their edges, and where its own levels pointed to a narrower gap. So a place that symmetry doesn't fix is usually taken from those bands, and is only rough.", "Coordinates of k are in the reciprocal axes of the conventional cell.", "The remaining notes are on the crystal's structure and ground state.", "r²SCAN+U can choose the wrong magnetic order, or give one to a crystal that really has none."], "values": {"band_gap_eV": 1.76, "gap_type": "indirect", "valence_top_at": "near k = (0, 0, 0.36)", "conduction_bottom_at": "near k = (0.22, 0.22, 0.04)", "least_direct_gap_eV": 1.93, "least_direct_gap_at": "near k = (0, 0, 0.26)", "sizes_of_the_largest_moments_within_atomic_spheres_μB": {"Cr": 2.4, "V": 0.16}}, "measured": ["Measured on CrVO4 (phase II): band gap 2.6 eV.", "Measured on CrVO4 (CrVO4 type, Cmcm): ordered moment 2.1 μB (for Cr, neutron diffraction).", "Measured on VCrO4 (Cmcm): ordered moment 2.1 μB (powder, for Cr, 4.2 K, low-resolution neutron diffraction)."], "structure": {"cell": {"a": 6.36, "b": 6.509, "c": 5.766}, "sites": [["Cr", "2a", 0, 0.2399, 0], ["Cr", "2a", 0, 0.7514, 0.2477], ["V", "2a", 0, 0.2141, 0.5083], ["V", "2a", 0, 0.7241, 0.7686], ["O", "2a", 0, 0.5468, 0.9927], ["O", "2a", 0, 0.572, 0.5177], ["O", "2a", 0, 0.9407, 0.9824], ["O", "2a", 0, 0.9464, 0.5032], ["O", "4b", 0.1944, 0.247, 0.7337], ["O", "4b", 0.194, 0.2509, 0.2644]], "relaxed_in": "r²SCAN+U (U = 1 eV on Cr and 1 eV on V)", "starting_structure": "a calculated one from the Open Quantum Materials Database"}, "ground_state": {"method": "r²SCAN+U", "program": "dft", "energy_above_hull_meV_per_atom": 44, "band_gap_eV": 0.67, "magnetic_order": "ferromagnetic"}, "notes_on_the_results": {"notes": ["Both edges belong to the majority spin.", "The remaining notes are on the crystal's structure and ground state.", "The crystal's relaxation began in space group I4_1md with 12 atoms in the primitive cell, and didn't keep that symmetry.", "The crystal lies 44 meV per atom above another structure of this formula, a measured one (COD 1537316) in space group Cmcm.", "The gap depends on the magnetic order: on the k-points of the final runs in r²SCAN+U, an order with opposed spins at +5.7 meV per Cr has a gap about 0.3 eV wider than the given order's."]}, "run_times": {"this_property": ["HSE06 single point with band energies (24 atoms, 36 k-points, bands at 10 k-points, spin-polarised): 78 s on 16 vCPUs (AMD EPYC)."]}}